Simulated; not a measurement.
{"formula": "ZnIn2S4", "space_group": "R3m", "property": "Pockels effect", "method": {"name": "r²SCAN perturbation theory for χ⁽²⁾, the Raman tensors and the Born charges, and r²SCAN+rVV10 finite displacements for the vibrations at Γ, in a clamped cell at 0 K and at low optical frequency", "program": "The DFT code, with our own scripts for combining those by Veithen, Gonze and Ghosez's formula", "known_error": "The error of these figures isn't known, since our tests against measurement counted no such run."}, "notes": ["The remaining notes are on the crystal's structure and ground state.", "A real form can lie above another if it is made at high pressure or temperature. DFT can also misrank two forms, as r²SCAN puts rutile above anatase, and hcp Co above bcc."], "caution": "Some of these results are doubtful; see the notes after them.", "structure": {"cell": {"a": 3.875, "c": 36.669}, "sites": [["Zn", "3a", 0, 0, 0], ["In", "3a", 0, 0, 0.2292], ["In", "3a", 0, 0, 0.4542], ["S", "3a", 0, 0, 0.092], ["S", "3a", 0, 0, 0.3473], ["S", "3a", 0, 0, 0.5207], ["S", "3a", 0, 0, 0.9299]], "relaxed_in": "r²SCAN+rVV10", "starting_structure": "a measured one from the Crystallography Open Database"}, "values": {"largest_r_pm_per_V": null, "largest_n3r_pm_per_V": null, "largest_n3r_over_the_permittivity_along_the_field_pm_per_V": null}, "ground_state": {"method": "r²SCAN+rVV10", "program": "dft", "energy_above_hull_meV_per_atom": 79, "magnetic_order": "none"}, "notes_on_the_results": {"notes": ["This run failed a check, so its figures are only in these notes, as calculated, and aren't given as values. In r²SCAN+rVV10 the least direct gap is only 0.57 eV, under our limit of 0.7 eV, below which a response of third order depends strongly on the gap, and may not be converged.", "The electrons' response keeps r²SCAN's own gap, which is about 0.6 eV on its k-mesh, though a mesh can miss the band edges. The cell is clamped, as above its acoustic resonances, so the part that a piezoelectric strain adds is left out.", "r in pm/V, with its electrons' and its ions' parts in brackets, and x along a and z along c: r₃₃ = +17.1 (+6.97, +10.2), r₁₃ = +9.18 (+3.70, +5.48), r₅₁ = +5.42 (+3.37, +2.05), r₂₂ = −4.27 (−4.60, +0.32), and symmetry gives the rest.", "The largest coefficient for any polarisation of the light and direction of the field is 17.1 pm/V, for light polarised along c and a field along c. The clamped permittivity along that field is 12.2.", "Of that coefficient, taken as positive, the electrons give +6.97 pm/V and the ions +10.2. The ions' largest parts come from the vibrations at 165 cm⁻¹ (+6.04 pm/V, with its kinetic energy 74% on S and 23% on Zn) and 297 cm⁻¹ (+2.89 pm/V, with 83% on S and 17% on In).", "The electrons' refractive index n at low frequency is 2.567 for light polarised across c and 2.689 along it. A field E changes the refractive index n by −n³rE/2.", "The product n³r reaches 333 pm/V, for about the same light and field as r.", "The ratio of n³r to the clamped permittivity along the field reaches 27.4 pm/V, for about the same light and field as r.", "The remaining notes are on the crystal's structure and ground state.", "The crystal lies 79 meV per atom above another structure of this formula, one from the Materials Project in space group Fd-3m.", "At its size, the gap in r²SCAN+rVV10 is typically 20 to 40% too narrow, by our tests, and can be under half the real one."]}, "run_times": {"this_property": ["r²SCAN DFPT Raman tensors and χ⁽²⁾ with their ground state (7 atoms, 6×6×6 k-mesh, 16×16×16 k-mesh for the density and further k-points of its own for the field's response): 5.9 min on 16 vCPUs (Intel Xeon).", "r²SCAN+rVV10 finite-difference Γ-point phonons with their ground state (7 atoms, 256 k-points): 28 s on 16 vCPUs (AMD EPYC).", "r²SCAN DFPT permittivity and Born charges with their ground state (7 atoms, 256 k-points, 800-point k-mesh for the density and further k-points of its own for the field's response): 2.8 min on 4 vCPUs (AMD EPYC 9R45).", "Together these used 1.9 vCPU-hours."]}}